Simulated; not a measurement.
{"formula": "Ti3AuH3", "space_group": "Pm-3n", "property": "surface energy and work function", "of": {"face": "(2 1 1)", "termination": "TiH, with TiAuH at 0.54 Å beneath it as cut"}, "method": {"name": "r²SCAN on a slab", "program": "dft", "known_error": "In our r²SCAN tests, work functions were 0.2 eV too low on average and up to 0.7 (37 faces of 16 crystals), and five elements' mean surface energies within 21% of measurement; compounds' are untested."}, "notes": ["The surface stress is rough: in our test on one face of a metal, it went from 0.8 to 1.9 N/m with the mesh and the thickness.", "The cut breaks 29.4 Ti–Ti (2.63 to 3.23 Å), 23.5 Au–H (2.95 Å), 23.5 Ti–Au (2.95 Å) and 11.8 Ti–H (1.86 Å) bonds per nm², for the two new faces together.", "The slab is bare and stoichiometric. A learned potential (PET-OMat) chose its cut and starting positions, from which r²SCAN relaxed it. A reconstruction may have been missed, and no other thickness was tried.", "The values leave out spin–orbit coupling."], "caution": "Some of these results are doubtful; see the notes after them.", "values": {"surface_energy_J_per_m2": 1.72, "work_function_eV": 3.68, "tensile_surface_stress_averaged_over_directions_N_per_m": 1.9, "outer_atoms_move_out_from_slab_middle_A": {"Ti": -0.29, "H": 0.22}}, "structure": {"cell": {"a": 5.269}, "sites": [["Ti", "6c", 0.25, 0, 0.5], ["Au", "2a", 0, 0, 0], ["H", "6d", 0.25, 0.5, 0]], "relaxed_in": "r²SCAN", "starting_structure": "a calculated one from the Materials Project", "slab": {"atoms": 70, "thickness_A": 10.8, "surface_cell": {"a": 7.45, "b": 9.13, "gamma": 90.0}}}, "ground_state": {"method": "r²SCAN", "program": "dft", "energy_above_hull_meV_per_atom": 0, "magnetic_order": "none"}, "notes_on_the_results": {"notes": ["Relaxing moves H atoms by up to 1.4 Å, so the values are of a face that has rearranged, and may no longer end as it was cut."]}, "run_times": {"this_property": ["The learned potential PET-OMat, first guess at the structure, which DFT may not use (14 atoms): 13 s on 4 vCPUs (AMD EPYC).", "The learned potential PET-OMat, screening and relaxations of candidate slabs, 3 runs (at most 112 atoms): from 61 s (1 face) to 2.4 min (8 faces) on 16 vCPUs, summing to 4.5 min.", "r²SCAN relaxation in a fixed cell, 5 runs (cell with vacuum): from 26 s (28 atoms, 49 k-points, 5 steps) to 1.7 min (70 atoms, 20 k-points, 11 steps) on 16 vCPUs (AMD EPYC), summing to 4.2 min.", "r²SCAN single point, 6 runs: from 18 s (28 atoms, 832 k-points) to 76 s (56 atoms, 64 k-points, cell with vacuum) on 16 vCPUs (AMD EPYC), summing to 4.7 min.", "r²SCAN single point, 3 runs (14 atoms): from 25 s (1,573 k-points) to 2.1 min (1,488 k-points) on 4 vCPUs (AMD EPYC), summing to 3.7 min.", "Together these used 3.8 vCPU-hours.", "These runs were for 5 cuts of its faces together."]}}